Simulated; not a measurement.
{"material": "amorphous Sn₇₄Si₂₆ oxide", "nominal_atomic_percent": {"O": 66.67, "Si": 8.67, "Sn": 24.67}, "how_its_cells_were_made": "The learned potential PET-MAD-S 1.6 cooled 6 melts of about 102 atoms (starting temperature 3300 to 4100 K) at 73 to 90 K/ps, with its pressure corrected to DFT's, to 45% of their starting temperature, and then to 300 K in a few ps. VASP, in r²SCAN+rVV10 without spin, then relaxed each glass's atoms and volume at 0 K. Springs kept the hot anions from pairing. So fast a quench leaves more disorder than a real glass has, and the composition may really crystallise or unmix.", "cell": "Number 3 of 6. One cell's values scatter about the glass's.", "atoms_in_the_cell": {"O": 66, "Si": 8, "Sn": 25}, "structure": {"method": "A learned potential's quench, last relaxed in r²SCAN+rVV10 by our DFT code.", "cubic_cell_side_angstrom": 10.909, "positions_angstrom": {"O": [[7.79, 9.49, 0.48], [4.94, 5.54, 1.37], [3.3, 4.49, 3.7], [0.26, 6.97, 7.66], [2.47, 5.51, 0.91], [5.95, 5.69, 6.23], [6.61, 3.13, 2.33], [3.94, 9.79, 0.02], [0.25, 5.41, 4.0], [9.97, 2.57, 6.75], [9.47, 4.59, 8.8], [0.74, 0.72, 3.1], [1.53, 1.71, 8.32], [4.04, 2.25, 1.6], [2.21, 7.45, 3.73], [6.56, 4.09, 10.82], [5.78, 0.25, 1.46], [2.89, 3.26, 10.41], [2.83, 6.05, 6.25], [7.34, 7.53, 4.93], [10.48, 8.06, 5.12], [7.47, 6.94, 1.6], [1.62, 8.75, 6.52], [4.32, 3.05, 6.09], [9.07, 5.24, 6.19], [9.68, 7.52, 10.12], [3.75, 7.72, 1.46], [3.04, 1.3, 4.34], [10.34, 10.48, 0.49], [4.07, 8.0, 7.44], [8.48, 0.59, 8.02], [9.3, 3.63, 3.7], [1.11, 4.77, 9.57], [1.53, 9.09, 0.95], [8.81, 4.45, 1.02], [1.17, 4.32, 6.94], [1.17, 2.94, 4.69], [10.1, 2.37, 9.96], [6.69, 5.28, 3.72], [3.37, 9.95, 2.69], [7.36, 5.96, 8.37], [3.36, 10.9, 8.12], [1.87, 0.64, 0.19], [0.87, 0.57, 5.77], [5.99, 10.26, 9.02], [5.72, 0.93, 6.84], [0.73, 3.62, 1.18], [10.46, 6.6, 1.78], [10.5, 9.87, 7.17], [8.09, 9.96, 5.61], [7.2, 3.15, 8.37], [9.23, 1.07, 4.46], [4.2, 9.72, 5.44], [1.01, 9.83, 9.3], [4.97, 1.76, 9.69], [6.97, 2.92, 5.56], [9.04, 7.93, 7.06], [4.21, 5.51, 8.81], [5.57, 7.63, 10.03], [7.44, 1.59, 10.52], [9.84, 8.95, 2.63], [2.44, 7.29, 9.68], [6.52, 8.5, 7.18], [5.76, 1.31, 4.21], [4.74, 7.01, 4.28], [8.53, 1.31, 2.0]], "Si": [[1.44, 1.3, 4.43], [3.1, 9.22, 1.29], [0.92, 10.26, 10.83], [1.8, 4.23, 0.13], [10.84, 8.32, 6.66], [6.21, 6.39, 4.72], [5.53, 2.06, 5.66], [7.79, 8.51, 6.14]], "Sn": [[7.45, 4.42, 6.92], [0.21, 7.48, 3.42], [6.75, 1.19, 8.67], [9.95, 0.07, 2.37], [7.79, 2.19, 3.61], [9.37, 0.46, 6.33], [9.32, 6.54, 8.52], [0.13, 3.17, 8.46], [2.74, 4.1, 5.5], [10.42, 4.02, 5.38], [8.42, 3.38, 10.2], [4.92, 9.91, 7.29], [4.28, 0.76, 2.86], [5.92, 9.59, 0.03], [6.89, 5.08, 1.7], [1.47, 10.63, 7.55], [3.25, 7.98, 5.49], [3.98, 6.49, 10.67], [8.97, 8.0, 0.96], [10.35, 4.61, 2.24], [3.55, 6.13, 2.72], [2.1, 6.08, 8.2], [5.59, 6.86, 8.1], [3.03, 1.41, 9.73], [5.78, 2.23, 0.65]]}}, "density": {"method": "The volume that VASP's r²SCAN+rVV10 gave after the learned potential's quench.", "known_error": "It was 4% from the measured density (root mean square) in 45 oxide glasses and dense films.", "g_per_cm3": 5.43}, "thermal_conductivity": {"method": "Calculated by the harmonic theory of Allen and Feldman, in r²SCAN+rVV10 without spin, by our plane-wave PAW DFT code. That relaxed the cell's atoms again at its volume, to 0.003 eV/Å, and found its force constants by perturbation theory, at 500 eV and Γ. They were interpolated to 4×4×4 wavevectors, with the long-ranged forces of the Born charges. A mode's diffusivity sums its couplings to the others by the heat flux, and we gave that sum's delta function a Gaussian's standard deviation of 1.2 meV, which is four spacings of the lower half of the modes. The modes have Bose–Einstein statistics, and the structure is frozen at every temperature. Anharmonicity, the long free paths of sound waves, any electrons' heat and a film's interfaces are left out.", "known_error": "It usually reads low, and it failed its check on films. For about 55 bulk oxide glasses at room temperature, it gave a median 0.8 of the measured value, and 0.65 to 1.1 for eight in ten. About a quarter of those were measured as diffusivities, which we multiplied by our own heat capacities. For 19 oxide and nitride films the median was 0.8 too, but that range was 0.5 to 1.6, and it predicted the changes between one laboratory's films no better than assuming none. In–Zn and In–Ga–Zn oxides read 0.45 to 0.75, and no oxide of Hf or Zr could be checked. Other temperatures are nearly unchecked, and the cold values can be much lower still, as Si₃N₄'s was at 100 K.", "at_300_k_w_per_m_k": 0.675, "along_x_y_and_z_at_300_k_w_per_m_k": [0.686, 0.658, 0.68], "by_temperature_w_per_m_k": {"100 K": 0.389, "150 K": 0.506, "200 K": 0.584, "250 K": 0.637, "300 K": 0.675, "400 K": 0.723, "500 K": 0.749, "600 K": 0.766}}, "dielectric_response": {"method": "Perturbation theory in r²SCAN+rVV10 by our DFT code, on a shifted 2×2×2 mesh, with the ions' part from the harmonic modes at Γ. One soft mode can dominate that part in a cell.", "known_error": "These weren't themselves checked against measurements. In 356 oxide cells both constants were a median 2% above those of a method in VASP, whose static constant erred by about 25% against measured oxides. That one was 1.6 to 1.8 times too high for five of nine films with much La or Zr, and only 0.4 to 0.6 of the four highest measured constants, those of Nb₂O₅, SrTa₂O₆, LaLuO₃ and a bismuth borate.", "electronic_dielectric_constant": 3.67, "static_dielectric_constant": 11.2, "mean_born_charges_e": {"O": -1.93, "Si": 3.45, "Sn": 3.99}}, "run_times": ["r²SCAN+rVV10 relaxation, perturbation theory with a field and Allen–Feldman sums in our DFT code (99 atoms): 604 s on 16 vCPUs (AMD EPYC)."]}